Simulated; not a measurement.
{"film": "amorphous In–Ga–Zn oxide (In:Ga:Zn = 3:2:1)", "defect": "one H in an oxygen vacancy", "method": "Plane-wave PAW DFT in VASP 6.6.1, with the potentials In_d, Ga_d_GW, Zn, O and H, at 450 eV, in a periodic amorphous cell of about 72 metal atoms, made self-consistent at the one k-point (¼, ¼, ¼). Each run begins with a rough one in PBEsol, which in a charged cell gives a BRMIX warning, as it starts from neutral atoms. Every run is a single point at a structure that r²SCAN relaxed in our DFT code, in a cell that a learned potential had quenched. A defect's structure is a minimum from a search about one site. It needn't be the lowest there, nor its charge the stable one. The cell has one defect for about 100 O, and a uniform background cancels any charge. Its O are matched to the perfect film's by the least movement, which also names any vacant site, and a distance from the defect is from the nearest of that site and its H. r²SCAN and LAK are meta-GGAs, and HSE06 is a screened hybrid. A hyperfine coupling, as ESR or ENDOR sees it, is between the cell's one unpaired electron and a nucleus, with the atoms at rest, scalar relativity and no spin–orbit coupling. It has an isotropic (Fermi contact) part and a dipolar one, and its principal values include both. The core's polarisation is included for O, and left out for the metals. The nuclear g-factors are 5.586 for ¹H, −0.758 for ¹⁷O, 1.231 for ¹¹⁵In, 1.344 for ⁶⁹Ga and 0.350 for ⁶⁷Zn, from PySCF's table. An atom's spin is that within its own sphere, so the atoms' spins add up to less than one, and H's small sphere holds only about 37% of a neutral H atom's. The spread is the share of the atoms over which the spin lies, by the participation ratio of their spins' sizes. The pattern's standard deviation is that in field of all the ESR lines together, resolved splittings included, from the couplings of all the cell's In, Ga and H, taken as those isotopes, over all directions, at a g of 2 and in a much greater field. It isn't one line's width, and where one nucleus gives most of it, ESR may see separate lines. In, Ga and Zn count as bonded to O within 2.65, 2.35 and 2.5 Å, and to H within 2.45, 2.2 and 2.25, and H to O within 1.3.", "film's_making": "The film is modelled by 8 cubic, periodic and stoichiometric cells of 174 atoms, with no surface and no hydrogen of their own. A learned potential cooled each from a melt, at 10 K/ps from 1,900 to 700 K, at no pressure. r²SCAN relaxed the cells to zero pressure, though a cube keeps a shear stress of about 1 GPa, and aged them: it put a vacancy (neutral, and +2) or a proton at each O, or a hydride beside each metal atom, relaxed, undid that and relaxed again, and kept any form that was over 0.04 eV lower with no O–O or metal–metal bond. A wider search can still find lower ones. A sputtered or ALD film isn't made so, and its structure may differ.", "known_errors": "Such a form is almost never the stable one, and many sites have none. Of about 2,100, 99% lay over the mean of the two neighbouring charges in HSE06, and a neutral H atom by 1.7 to 3.2 eV. In eight small radicals in r²SCAN, each element's largest principal values were on average within 3% of those of PySCF with all electrons. In another, whose spin lies in a p orbital of O, r²SCAN's isotropic part there was 50% too large, and HSE06's 4%. At a Zn with spin in its d shell, the core's term that is left out can exceed the isotropic coupling. In six defects' cells in r²SCAN, four k-points moved the largest isotropic coupling by at most 3%, though in three the gap closed, so a larger cell, which wasn't tried, might not hold the electron so. LAK's and HSE06's values are at r²SCAN's structure, and would differ at their own. No second code has repeated a film.", "lab_check": "Against the largest principal values at ten nuclei, of interstitial Zn in ZnSe, H in CaF₂, muonium in MgO and the radicals ZnH, GaO and InO, HSE06's median miss was 5%, with eight within 30%, which passes our bars of 15% and three quarters. r²SCAN's was 5%, and LAK's 6%. But the only Ga and In among them, in GaO and InO, were 46 and 68% too small in HSE06, 30 and 44% in r²SCAN, and 10 and 12% in LAK. We found no measured coupling of a vacancy, or in a film.", "series": "Hyperfine couplings: single H atoms in oxygen vacancies in amorphous In–Ga–Zn oxide (In:Ga:Zn = 3:2:1)", "cell": {"name": "cell 6, site 118, from a later search", "atoms_with_no_defect": "In36 Ga24 Zn12 O102", "side_Å": 13.09, "film's_density_g/cm³": 6.15}, "charge": "0", "hydrogen_is": "H on metal", "metals_about_the_vacant_site_in_the_perfect_film": "GaZn3", "atoms_within_4_Å_of_the_defect_or_described_below,_by_their_numbers_in_this_cell,_xyz_in_Å": "the vacant site: -2.95 1.45 -0.11; H 173: 0.00 0.00 0.00; Ga 54: 1.45 -0.49 -0.31; Ga 40: -2.37 1.48 1.50; In 18: -4.68 0.60 -0.26; Zn 69: -1.75 -0.27 -0.83; O 142: -2.04 -0.30 1.15; Zn 60: 0.81 1.32 2.00; O 113: 2.30 0.58 0.99; O 158: 1.65 0.02 -2.13; O 120: -0.74 2.27 1.36; O 79: -1.04 -1.99 -1.63; O 159: -3.62 -1.19 -0.76; O 87: -1.18 0.78 -2.43; O 92: 0.32 -2.37 1.61; O 85: -5.74 2.35 0.20; Zn 62: -0.89 -1.21 2.55; O 99: 1.81 -2.26 -0.71; O 77: -3.27 1.64 3.07; O 105: -1.40 3.98 -1.34; O 102: -2.64 4.26 1.44; Ga 37: -2.83 4.71 -0.35; In 32: -0.13 -3.34 -0.17; O 80: -5.19 -0.45 1.55; O 133: 0.33 0.04 3.37; In 13: -0.21 -0.94 -3.31; O 160: -5.93 0.43 -1.92; In 19: 0.88 1.85 -3.02; O 117: 1.47 3.03 -1.44; In 21: -3.62 -2.03 1.20; O 104: -4.36 4.83 -1.31; Zn 63: -4.97 0.68 3.20; In 3: 6.39 3.23 1.85; In 12: -2.96 -2.97 -2.02", "electrons": "one more than O²⁻, OH⁻, H⁻ and H₂ need", "energy_over_the_mean_of_the_two_neighbouring_charges'_forms_in_HSE06_in_dft,_which_is_positive_if_this_form_is_never_the_stable_one_eV": 1.12, "spin's_spread": {"r²SCAN": 0.052, "LAK": 0.052, "HSE06": 0.047}, "atom_with_the_most_spin_in_its_sphere": {"r²SCAN": "Ga 40", "LAK": "In 18", "HSE06": "In 18"}, "nuclei,_which_are_any_H_and_the_atoms_with_the_most_spin_or_contact_density": [{"nucleus": "¹H of atom 173", "neighbours_(and_how_many_O_each_metal_has)": "Ga at 1.57 Å (3 O), Zn at 1.95 Å (4 O); nearest O at 2.36 and 2.57 Å", "spin_in_s,_p_and_d": {"r²SCAN": "0.002 0.000 0.000", "LAK": "0.002 0.000 0.000", "HSE06": "0.001 0.000 0.000"}, "isotropic_coupling_MHz": {"r²SCAN": 7.3, "LAK": 5.8, "HSE06": 5.4}, "principal_values_MHz": {"r²SCAN": [6.0, 6.3, 9.7], "LAK": [4.5, 4.8, 8.3], "HSE06": [4.0, 4.3, 8.0]}}, {"nucleus": "¹¹⁵In of atom 18", "neighbours": "O at 2.08, 2.09, 2.14 and 2.15 Å; nearest metal Ga at 3.04 Å", "from_the_defect_Å": 1.94, "in_the_perfect_film": "O at 2.05, 2.06, 2.10, 2.14 and 2.18 Å; nearest metal Zn at 3.12 Å", "moved_from_there_Å": 0.12, "spin_in_s,_p_and_d": {"r²SCAN": "0.051 0.051 0.013", "LAK": "0.052 0.056 0.011", "HSE06": "0.061 0.054 0.014"}, "isotropic_coupling_MHz": {"r²SCAN": 1551, "LAK": 1499, "HSE06": 1673}, "principal_values_MHz": {"r²SCAN": [1491, 1497, 1665], "LAK": [1436, 1439, 1623], "HSE06": [1608, 1612, 1799]}}, {"nucleus": "⁶⁹Ga of atom 40", "neighbours": "O at 1.81, 1.82 and 1.85 Å; nearest metal Zn at 2.99 Å", "from_the_defect_Å": 1.72, "in_the_perfect_film": "O at 1.79, 1.82, 1.82 and 1.93 Å; nearest metal In at 3.10 Å", "moved_from_there_Å": 0.77, "spin_in_s,_p_and_d": {"r²SCAN": "0.042 0.066 0.011", "LAK": "0.042 0.065 0.011", "HSE06": "0.043 0.069 0.013"}, "isotropic_coupling_MHz": {"r²SCAN": 804, "LAK": 804, "HSE06": 788}, "principal_values_MHz": {"r²SCAN": [756, 758, 898], "LAK": [751, 754, 906], "HSE06": [738, 740, 884]}}, {"nucleus": "¹⁷O of atom 142", "neighbours_(and_how_many_O_each_metal_has)": "Ga at 1.85 Å (3 O), Zn at 2.00 Å (4 O), Zn at 2.03 Å (4 O), In at 2.34 Å (6 O)", "from_the_defect_Å": 2.34, "in_the_perfect_film": "Ga at 1.85 Å (4 O), Zn at 1.98 Å (5 O), Zn at 2.09 Å (4 O), Zn at 2.17 Å (5 O)", "moved_from_there_Å": 1.86, "spin_in_s,_p_and_d": {"r²SCAN": "0.006 0.082 0.000", "LAK": "0.006 0.083 0.000", "HSE06": "0.006 0.080 0.000"}, "isotropic_coupling_MHz": {"r²SCAN": -48.1, "LAK": -52.9, "HSE06": -48.5}, "principal_values_MHz": {"r²SCAN": [-31.7, -32.0, -80.5], "LAK": [-37.1, -37.6, -84.0], "HSE06": [-32.1, -32.2, -81.3]}}, {"nucleus": "¹⁷O of atom 85", "neighbours_(and_how_many_O_each_metal_has)": "In at 2.09 Å (4 O), In at 2.10 Å (5 O), In at 2.14 Å (6 O)", "from_the_defect_Å": 2.94, "in_the_perfect_film": "In at 2.08 Å (5 O), In at 2.10 Å (5 O), In at 2.15 Å (6 O)", "moved_from_there_Å": 0.03, "spin_in_s,_p_and_d": {"r²SCAN": "0.007 0.063 0.000", "LAK": "0.008 0.068 0.000", "HSE06": "0.008 0.061 0.000"}, "isotropic_coupling_MHz": {"r²SCAN": -66.4, "LAK": -68.2, "HSE06": -67.6}, "principal_values_MHz": {"r²SCAN": [-54.2, -54.5, -90.4], "LAK": [-56.0, -56.4, -92.1], "HSE06": [-55.4, -55.8, -91.6]}}, {"nucleus": "¹¹⁵In of atom 3", "neighbours": "O at 2.10, 2.12, 2.14, 2.15 and 2.18 Å; nearest metal Zn at 3.10 Å", "from_the_defect_Å": 4.58, "in_the_perfect_film": "O at 2.08, 2.11, 2.14, 2.15 and 2.18 Å; nearest metal Zn at 3.09 Å", "moved_from_there_Å": 0.02, "spin_in_s,_p_and_d": {"r²SCAN": "0.003 0.002 0.001", "LAK": "0.002 0.002 0.001", "HSE06": "0.003 0.002 0.001"}, "isotropic_coupling_MHz": {"r²SCAN": 91.6, "LAK": 68.9, "HSE06": 76.1}, "principal_values_MHz": {"r²SCAN": [88.9, 89.2, 96.7], "LAK": [66.0, 66.4, 74.2], "HSE06": [73.3, 73.5, 81.6]}}, {"nucleus": "¹¹⁵In of atom 12", "neighbours": "O at 2.06, 2.17, 2.19, 2.26, 2.28 and 2.34 Å; nearest metal Zn at 3.19 Å", "from_the_defect_Å": 4.65, "in_the_perfect_film": "O at 2.07, 2.16, 2.18, 2.29, 2.30 and 2.33 Å; nearest metal In at 3.29 Å", "moved_from_there_Å": 0.03, "spin_in_s,_p_and_d": {"r²SCAN": "0.002 0.002 0.001", "LAK": "0.001 0.002 0.001", "HSE06": "0.002 0.002 0.001"}, "isotropic_coupling_MHz": {"r²SCAN": 50.9, "LAK": 40.2, "HSE06": 42.7}, "principal_values_MHz": {"r²SCAN": [48.5, 48.7, 55.7], "LAK": [37.8, 37.9, 45.0], "HSE06": [40.1, 40.3, 47.7]}}], "ESR_pattern's_standard_deviation_mT": {"whole": {"r²SCAN": 163.2, "LAK": 157.8, "HSE06": 175.1}, "without_the_nucleus_that_adds_most": {"r²SCAN": 35.0, "LAK": 33.8, "HSE06": 33.4}}, "run_times": ["r²SCAN single point with spin, and hyperfine couplings, in VASP (174 atoms): 2,465 s on 16 vCPUs (AMD EPYC).", "LAK single point with spin, and hyperfine couplings, in VASP (174 atoms): 1,963 s on 16 vCPUs (AMD EPYC).", "HSE06 single point with spin, and hyperfine couplings, in VASP (174 atoms): 3,830 s on 32 vCPUs (AMD EPYC)."]}